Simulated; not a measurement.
{"formula": "C6H6N4S4", "space_group": "C2/c", "property": "electric field gradients and quadrupole couplings", "method": {"name": "r²SCAN+rVV10", "program": "dft", "known_error": "In our tests on 74 crystals, 83 quadrupole couplings of various elements lay typically 10% from the measured ones, and within 25% four times in five, though small ones can be far off."}, "notes": ["The gradients are for atoms at rest. Vzz is the tensor's principal value of largest size. A coupling is the size of eQVzz/h, for the isotope's tabulated quadrupole moment Q (Stone, IAEA, INDC(NDS)-0833, 2021). A site's number counts its element's sites in the structure's order.", "Our tests had no ²H, and no ¹⁴N in a molecule. Where water or a CH₃, NH₃ or NH₄ group turns, a measured coupling is an average, and can be far smaller.", "The remaining notes are on the crystal's structure and ground state.", "In a crystal of molecules, the gap in r²SCAN+rVV10 was typically 35 to 45% narrower than by G₀W₀ in our tests."], "values": {"sites": {"C1": {"Vzz_1e21_V_per_m2": 1.49, "asymmetry": 0.42}, "C2": {"Vzz_1e21_V_per_m2": -2.87, "asymmetry": 0.13}, "C3": {"Vzz_1e21_V_per_m2": -1.36, "asymmetry": 0.28}, "H1": {"Vzz_1e21_V_per_m2": 2.78, "asymmetry": 0.05, "isotope": "2H", "quadrupole_coupling_size_MHz": 0.192, "highest_NQR_line_MHz": 0.146}, "H2": {"Vzz_1e21_V_per_m2": 2.8, "asymmetry": 0.04, "isotope": "2H", "quadrupole_coupling_size_MHz": 0.194, "highest_NQR_line_MHz": 0.147}, "H3": {"Vzz_1e21_V_per_m2": 2.7, "asymmetry": 0.04, "isotope": "2H", "quadrupole_coupling_size_MHz": 0.186, "highest_NQR_line_MHz": 0.142}, "N1": {"Vzz_1e21_V_per_m2": -8.98, "asymmetry": 0.48, "Vzz_axis": "at 45° to its shortest bond (to C)", "isotope": "14N", "quadrupole_coupling_size_MHz": 4.44, "highest_NQR_line_MHz": 3.86}, "N2": {"Vzz_1e21_V_per_m2": -8.65, "asymmetry": 0.56, "Vzz_axis": "at 46° to its shortest bond (to C)", "isotope": "14N", "quadrupole_coupling_size_MHz": 4.28, "highest_NQR_line_MHz": 3.81}, "S1": {"Vzz_1e21_V_per_m2": 15.7, "asymmetry": 0.54, "isotope": "33S", "quadrupole_coupling_size_MHz": 26.4, "highest_NQR_line_MHz": 13.8}, "S2": {"Vzz_1e21_V_per_m2": -26.6, "asymmetry": 0.69, "isotope": "33S", "quadrupole_coupling_size_MHz": 44.7, "highest_NQR_line_MHz": 24.0}}}, "structure": {"cell": {"a": 8.252, "b": 6.908, "c": 17.626, "beta": 100.32}, "sites": [["C", "8f", 0.0265, 0.2084, 0.0431], ["C", "8f", 0.0713, 0.3903, 0.086], ["C", "8f", 0.1017, 0.3291, 0.6653], ["H", "8f", 0.0262, 0.0878, 0.0831], ["H", "8f", 0.0971, 0.2156, 0.4913], ["H", "8f", 0.1159, 0.1797, 0.0058], ["N", "8f", 0.208, 0.484, 0.0847], ["N", "8f", 0.2268, 0.3555, 0.6305], ["S", "8f", 0.0511, 0.4989, 0.3552], ["S", "8f", 0.1127, 0.1429, 0.7343]], "relaxed_in": "r²SCAN+rVV10", "starting_structure": "a measured one from the Crystallography Open Database"}, "ground_state": {"method": "r²SCAN+rVV10", "program": "dft", "energy_above_hull_meV_per_atom": 284, "magnetic_order": "none"}, "notes_on_the_results": {"notes": ["By Löwdin's projections, N1's p orbital along the axis of Vzz holds 1.54 electrons, and the two across it 1.11 each on average; N2's p orbital along the axis of Vzz holds 1.54 electrons, and the two across it 1.12 each on average. These counts move charge from anions to cations, so they compare only between sites with like neighbours, and to about 0.03 electron. In our tests such counts followed large changes of a gradient, but not always those of about 10%.", "The remaining notes are on the crystal's structure and ground state.", "Its volume ends 8% smaller than in the measured structure from which it began. The calculation leaves out thermal and zero-point expansion."]}, "run_times": {"this_property": ["r²SCAN+rVV10 single point with electric field gradients (40 atoms, 100 k-points): 15 s on 16 vCPUs (AMD EPYC).", "r²SCAN+rVV10 single point (40 atoms, 100 k-points): 21 s on 16 vCPUs (AMD EPYC).", "Together these used 9.6 vCPU-minutes."]}}